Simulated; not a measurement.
{"formula": "CdZn3O4", "space_group": "Pmn2_1", "property": "point defect", "of": {"defect": "interstitial O"}, "method": {"name": "HSE06 supercell at one k-point, with the atoms held where r²SCAN left them after a search in PBEsol, and corrected for its size", "program": "VASP 6.6.1, with our DFT code for the band gap and the permittivities, and pydefect 0.10.1 for the correction"}, "notes": ["Charges from +2 to −2 were calculated, in a supercell of 64 atoms whose images lie 10.3 Å apart. There, at one mean-value k-point, away from Γ, VASP relaxed 17 defect structures with PBEsol, and then, with r²SCAN, the best at each charge that the defect held. A relaxation stops, often at its first step in the second functional, once it is predicted to gain under 4 meV more in the first or 8 meV in the second, and that gain is counted. One that runs out of steps may have up to 50 meV left. The size correction (after Kumagai and Oba) uses a static permittivity of 9.7 to 10.6 by axis.", "Only its likeliest places were calculated, so a lower one may have been missed. Only the nearest neighbours are listed, so longer bonds may be left out.", "The remaining notes are on the crystal's structure and ground state.", "The gap of an oxide of Zn, Cd, In or tetravalent Sn in r²SCAN is often half the real one."], "caution": "Some of these results are doubtful; see the notes after them.", "structure": {"cell": {"a": 6.657, "b": 5.757, "c": 5.338}, "sites": [["Cd", "2a", 0, 0.1637, 0], ["Zn", "2a", 0, 0.8226, 0.4986], ["Zn", "4b", 0.2486, 0.3361, 0.5005], ["O", "2a", 0, 0.1585, 0.583], ["O", "2a", 0, 0.8025, 0.129], ["O", "4b", 0.2325, 0.6545, 0.6319]], "relaxed_in": "r²SCAN", "starting_structure": "a calculated one from the Alexandria database"}, "values": {"host_band_gap_eV": 1.99, "stable_charges": [0], "transition_levels": []}, "ground_state": {"method": "r²SCAN", "program": "our DFT code", "energy_above_hull_meV_per_atom": 25, "magnetic_order": "none"}, "notes_on_the_results": {"notes": ["VASP then ran HSE06 on four of the defect's structures and on the perfect cell, with the atoms held. Those are the states that were stable in r²SCAN or might become so, and the hybrid hasn't tested any other charge. The valence-band top is the perfect cell's highest level, moved by r²SCAN's step from its k-point to the true top, and the gap of 2.0 eV is HSE06's by our DFT code.", "The defect is neutral at every Fermi level, with no level found in the gap. No positive state was found to be stable in the gap (though +1 misses by under 0.01 eV). No negative state was found to be stable in the gap (though the crossing (0/−2) lies only 0.37 eV inside the conduction band).", "Counting from the valence-band top, the study from r²SCAN's energies, in the same gap, has no level in the gap.", "At a charge of 0, it has 1 O at 1.50 Å, and one O atom has moved 0.8 Å away from it.", "At a charge of +1, HSE06 leaves a force of 2.8 eV/Å, net of any in the perfect cell, on an atom of a localised state that misses being stable by 0.00 eV, so that state might gain up to some tenths of an eV by relaxing.", "The remaining notes are on the crystal's structure and ground state.", "Learned potentials relaxed some other structures of this formula and put them higher, and DFT didn't calculate them, so one may still be lower."], "on_the_method": {"known_error": "This sort of defect wasn't checked systematically, but donors' levels deeper than 0.1 eV were 0.3 eV from measured ones on average, and anion vacancies' 0.5 eV."}}, "run_times": {"this_property": ["Our DFT code, r²SCAN single point (16 atoms, 48 k-points): 13 s on 4 vCPUs (Intel Xeon).", "Our DFT code, HSE06 single point (16 atoms, 90 k-points): 2.0 min on 16 vCPUs (Intel Xeon).", "Our DFT code, r²SCAN single point with band energies (16 atoms, 108 k-points, bands at 4 k-points): 26 s on 4 vCPUs (Intel Xeon).", "Our DFT code, r²SCAN DFPT Γ-point phonons, permittivity and Born charges with their ground state (16 atoms, 200 k-points, 990-point k-mesh for the density and further k-points of its own for the field's response): 4.9 min on 16 vCPUs (AMD EPYC).", "pydefect, finite-size charge corrections, 16 runs: 1 to 3 s each on 4 vCPUs (AMD EPYC), summing to 35 s.", "Its runs, timed or not, include those on the perfect crystal, and the semilocal search for the defect's structures."]}}